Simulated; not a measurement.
{"formula": "KMnCl3", "space_group": "Pnma", "property": "electric field gradients and quadrupole couplings", "method": {"name": "r²SCAN+U (U = 1.7 eV on Mn)", "program": "dft", "known_error": "In our tests on 74 crystals, none a known magnet or with a U, 83 quadrupole couplings lay typically 10% from the measured ones, but small ones can be far off, and in four salts with nearly degenerate d orbitals Fe's Mössbauer splittings were mostly 1.6 to 3 times too large."}, "notes": ["The gradients are for atoms at rest. Vzz is the tensor's principal value of largest size. A coupling is the size of eQVzz/h, for the isotope's tabulated quadrupole moment Q (Stone, IAEA, INDC(NDS)-0833, 2021). A site's number counts its element's sites in the structure's order.", "The gradients are those of the magnetic state, whose order, uneven filling of the orbitals or slight distortion can give a site a gradient or an asymmetry that the structure's symmetry forbids. Where it makes a site's atoms differ, the largest is given. An NQR line leaves out the hyperfine field of that order, which would split it.", "The remaining notes are on the crystal's structure and ground state.", "In our tests on five chlorides and bromides, the gap in r²SCAN with a U was up to 1.5 eV too narrow.", "r²SCAN+U can choose the wrong magnetic order, or give one to a crystal that really has none."], "caution": "Some of these results are doubtful; see the notes after them.", "values": {"sites": {"K": {"Vzz_1e21_V_per_m2": -0.88, "asymmetry": 0.96, "isotope": "39K", "quadrupole_coupling_size_MHz": 1.28, "highest_NQR_line_MHz": 0.732}, "Mn": {"Vzz_1e21_V_per_m2": -2.63, "asymmetry": 0.78, "isotope": "55Mn", "quadrupole_coupling_size_MHz": 21.0, "highest_NQR_line_MHz": 5.75}, "Cl1": {"Vzz_1e21_V_per_m2": 5.34, "asymmetry": 0.7, "Vzz_axis": "towards a neighbouring Mn", "isotope": "35Cl", "quadrupole_coupling_size_MHz": 10.5, "highest_NQR_line_MHz": 5.68}, "Cl2": {"Vzz_1e21_V_per_m2": -6.13, "asymmetry": 0.72, "Vzz_axis": "at 83° to its shortest bond (to Mn)", "isotope": "35Cl", "quadrupole_coupling_size_MHz": 12.1, "highest_NQR_line_MHz": 6.55}, "Cl3": {"Vzz_1e21_V_per_m2": -2.37, "asymmetry": 0.04, "Vzz_axis": "at 72° to its shortest bond (to Mn)", "isotope": "35Cl", "quadrupole_coupling_size_MHz": 4.68, "highest_NQR_line_MHz": 2.34}}}, "structure": {"cell": {"a": 8.819, "b": 3.879, "c": 14.41}, "sites": [["K", "4c", 0.0654, 0.25, 0.1768], ["Mn", "4c", 0.3332, 0.25, 0.9457], ["Cl", "4c", 0.2173, 0.25, 0.7925], ["Cl", "4c", 0.328, 0.25, 0.5079], ["Cl", "4c", 0.4802, 0.25, 0.1002]], "relaxed_in": "r²SCAN+U (U = 1.7 eV on Mn)", "starting_structure": "a calculated one from the Materials Project"}, "ground_state": {"method": "r²SCAN+U", "program": "dft", "energy_above_hull_meV_per_atom": 0, "magnetic_order": "antiferromagnetic", "kind_of_order_is_decided_in_this_method": false}, "notes_on_the_results": {"notes": ["By Löwdin's projections, Cl1's p orbital along the axis of Vzz holds 1.85 electrons, and the two across it 1.94 each on average; Cl2's p orbital along the axis of Vzz holds 1.95 electrons, and the two across it 1.88 each on average; Cl3's p orbital along the axis of Vzz holds 1.91 electrons, and the two across it 1.88 each on average. These counts move charge from anions to cations, so they compare only between sites with like neighbours, and to about 0.03 electron. In our tests an imbalance of under 0.2 electron followed the gradient poorly.", "Where the asymmetry is near 1, Vzz's sign and axis say little.", "The remaining notes are on the crystal's structure and ground state.", "The magnetic order is undecided, since the lowest states are too close to rank with confidence.", "The gap depends on the order: in r²SCAN+U and on the same k-points, another state, with a net moment of 5.0 μB per formula unit, has a gap that is 0.06 eV narrower."]}, "run_times": {"this_property": ["r²SCAN+U single point with electric field gradients (20 atoms, 84 k-points, spin-polarised): 34 s on 16 vCPUs (AMD EPYC).", "r²SCAN+U single point (20 atoms, 84 k-points, spin-polarised): 47 s on 16 vCPUs (AMD EPYC).", "Together these used 22 vCPU-minutes."]}}